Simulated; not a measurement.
{"formula": "YNbON2", "space_group": "Pmc2_1", "property": "relaxed structure and formation energy", "method": {"name": "r²SCAN", "program": "dft", "known_error": "On compounds other than oxides and halides in our tests, it missed measured formation enthalpies by 0.06 eV per atom and volumes by 1.6% on average. Its competing phases and elements may have used any of our builds. Put on one zero, their energies agreed within 0.13 meV per atom in nine of ten, but about one magnetic run in fifty ended in another state."}, "notes": ["A learned potential took the relaxation's first steps, and DFT finished it. No distortion of lower symmetry was looked for, except any that an order of spins or orbitals brings, so the crystal may be unstable against one.", "The hull is built from a list of measured and predicted phases of these elements, in the same method. Most of those were relaxed by a learned potential and then loosely by DFT, which in a few left the potential's cell as it was.", "In our tests the cohesive energies of 22 transition metals missed by 0.4 eV per atom on average, and a compound carries its elements' errors in proportion.", "A label such as Y1 counts that element's sites, in the structure's order.", "The formation energy is relative to hcp Y (ferromagnetic in r²SCAN, unlike the real metal; the moments lower that metal by about 40 meV per Y atom), bcc Nb, O₂ molecules and N₂ molecules.", "Our list of phases has no other structure of this formula, so none was compared.", "The gap in r²SCAN is typically 20 to 30% too narrow, by our tests."], "structure": {"cell": {"a": 7.824, "b": 5.518, "c": 5.754}, "sites": [["Y", "2a", 0, 0.249, 0], ["Y", "2b", 0.5, 0.2462, 0.1133], ["Nb", "4c", 0.2568, 0.2656, 0.5707], ["O", "4c", 0.2012, 0.0611, 0.2219], ["N", "2a", 0, 0.3372, 0.5737], ["N", "2b", 0.5, 0.1468, 0.5034], ["N", "4c", 0.2996, 0.4402, 0.8547]], "relaxed_in": "r²SCAN", "before_relaxation": {"source": "a calculated one from the Open Quantum Materials Database", "space_group": "Pmc2_1", "cell": {"a": 7.845, "b": 5.524, "c": 5.781}, "sites": [["Y", "2a", 0, 0.246, 0], ["Y", "2b", 0.5, 0.2495, 0.1204], ["Nb", "4c", 0.2565, 0.2656, 0.5739], ["O", "4c", 0.1975, 0.062, 0.2309], ["N", "2a", 0, 0.3417, 0.5811], ["N", "2b", 0.5, 0.1425, 0.5071], ["N", "4c", 0.3017, 0.4404, 0.8605]]}}, "values": {"formation_energy_eV_per_atom": -2.104, "energy_above_hull_meV_per_atom": 59, "cohesive_energy_eV_per_atom": 6.7, "band_gap_eV": 1.57, "gap_is_direct": false, "least_direct_gap_eV": 1.81, "density_g_per_cm3": 6.04, "volume_Å3_per_atom": 12.42, "magnetic_order": "none", "dimensions_of_bonding": 3, "is_polar": true, "nearest_neighbours_Å": {"Nb–N": 1.93, "Nb–O": 2.05, "Y–N": 2.26, "Y–O": 2.28}, "neighbours": {"Y1": "4 O (2 at 2.28 and 2 at 2.82 Å) and 4 N (1 at 2.32, 1 at 2.50 and 2 at 2.70 Å) [2 more N at 3.26 to 3.34 Å]", "Y2": "6 N (4 at 2.26 to 2.41 and 2 at 2.72 Å) and 2 O at 2.63 Å [1 more N at 3.41 Å]", "Nb": "4 N (1 at 1.93, 2 at 2.05 and 1 at 2.07 Å) and 2 O at 2.05 and 2.34 Å [NbN₄O₂ octahedron, uneven bonds, angles 82 to 99°]", "O": "2 Nb at 2.05 and 2.34 Å and 3 Y (1 at 2.28, 1 at 2.63 and 1 at 2.82 Å)", "N1 and N2": "2 Nb at 2.05 Å (136 to 158° apart) and 2 Y at 2.26 to 2.50 Å", "N3": "2 Nb at 1.93 and 2.07 Å (151° apart) and 3 Y (1 at 2.41, 1 at 2.70 and 1 at 2.72 Å)"}, "shortest_distances_of_other_pairs_Å": {"Y–Nb": 3.19, "Nb–Nb": 3.81, "Y–Y": 3.96}, "lowest_mixture_of_other_formulas": [{"formula": "YNb2N4", "space_group": "Cmcm", "share_of_atoms": 0.467, "formation_energy_eV_per_atom": -1.46, "structure_is_from": "OQMD"}, {"formula": "Y2O3", "space_group": "Ia-3", "share_of_atoms": 0.333, "formation_energy_eV_per_atom": -3.871, "structure_is_from": "the Materials Project"}, {"formula": "Nb3N5", "space_group": "Cmcm", "share_of_atoms": 0.178, "formation_energy_eV_per_atom": -1.075, "structure_is_from": "the Materials Project"}, {"formula": "N2", "space_group": "Pa-3", "share_of_atoms": 0.022, "formation_energy_eV_per_atom": -0.016, "structure_is_from": "the Materials Project"}], "energy_above_that_mixture_meV_per_atom": 59}, "notes_on_the_results": {"notes": ["Through its 4 O and 4 N, Y1 shares faces with 2 Nb, edges with 4 Y and 4 Nb, and corners with 6 Y and 2 Nb. Through its 2 O and 6 N, Y2 shares faces with 2 Nb, edges with 4 Y and 4 Nb, and corners with 6 Y and 2 Nb. Through its 2 O and 4 N, Nb shares faces with 2 Y, edges with 4 Y, and corners with 2 Y and 6 Nb (Nb–N/O–Nb 136 to 158°).", "No moments survive from a start with parallel spins.", "The band gap is indirect, from a point near k = (0.5, 0.02, 0.26) to Γ. The least direct gap lies at Γ. Here k is in the reciprocal axes of the conventional cell."]}, "run_times": {"relaxation_and_ground_state": ["The learned potential PET-MAD, first guess at the structure, which DFT may not use (20 atoms): 12 s on 4 vCPUs (AMD EPYC).", "r²SCAN single point, 2 runs (20 atoms): 40 s (36 k-points, spin-polarised) and 43 s (150 k-points) on 4 vCPUs (Intel Xeon).", "r²SCAN relaxation (20 atoms, 36 k-points, 8 steps): 32 s on 4 vCPUs (Intel Xeon).", "r²SCAN single point with band energies (20 atoms, 36 k-points, bands at 71 k-points): 8 s on 16 vCPUs (AMD EPYC).", "r²SCAN single point with band energies (20 atoms, 36 k-points, bands at 17 k-points): 35 s on 4 vCPUs (Intel Xeon).", "Together these used 13 vCPU-minutes."]}}